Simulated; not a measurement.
{"formula": "InTiSbO6", "space_group": "P-31c", "property": "Seebeck coefficient against doping and temperature", "of": {"carriers": "electrons"}, "method": {"name": "Boltzmann equation at a constant relaxation time, on HSE06's bands with spin–orbit coupling, as our own script fitted them to its levels and r²SCAN's", "program": "The DFT code and BoltzTraP2 26.3.1", "known_error": "In our only tests with gaps over 1 eV in r²SCAN, on three oxides and TiCoSb, whose gaps reach 2.2 eV, it fell short of all 14 measured coefficients, typically by a third."}, "notes": ["BoltzTraP2 interpolated the bands from 151 k-points that symmetry leaves distinct, and misses further points near the edges by about 4 meV.", "Each mass is that of one parabolic band with as many electrons and the same conductivity or Seebeck coefficient.", "The values without an axis are for grains of all orientations side by side.", "While one sign of carrier conducts, the coefficient depends on how the relaxation time changes with energy, and not on its length. The second set of values has scattering in proportion to the density of states, which in doped crystals missed measurements by more, nearly always falling short, and sometimes had the wrong sign.", "Doping only moves the Fermi level in the static crystal's bands, which is crude at 10²¹ per cm³. Phonon drag and polarons are left out, and whether the crystal can be so doped or so heated isn't calculated.", "The remaining notes are on the crystal's structure and ground state.", "In a wide-gap oxide of Ti, V, Nb, Ta, Mo or W, the gap in r²SCAN is typically 0 to 15% below the measured edge of absorption, by our tests."], "structure": {"cell": {"a": 5.147, "c": 9.165}, "sites": [["In", "2b", 0, 0, 0], ["Ti", "2c", "1/3", "2/3", 0.25], ["Sb", "2d", "2/3", "1/3", 0.25], ["O", "12i", 0.0027, 0.3555, 0.1345]], "relaxed_in": "r²SCAN", "starting_structure": "a calculated one from the Alexandria database"}, "values": {"net_doping_per_cm3": [1e+18, 1e+19, 1e+20, 1e+21], "seebeck_coefficient_microvolt_per_K": {"300 K": [-399, -200, -57, -84], "600 K": [-508, -314, -168, -130], "900 K": [-648, -452, -276, -162]}, "seebeck_coefficient_with_scattering_by_density_of_states_microvolt_per_K": {"300 K": [-378, -180, 29, 62], "600 K": [-440, -242, -52, 86], "900 K": [-527, -330, -137, 33]}, "seebeck_coefficient_by_axis_microvolt_per_K": {"a": {"300 K": [-405, -204, -62, -82], "600 K": [-515, -322, -174, -131], "900 K": [-654, -458, -282, -164]}, "c": {"300 K": [-374, -177, -20, -113], "600 K": [-466, -272, -120, -119], "900 K": [-597, -401, -227, -140]}}, "conductivity_over_relaxation_time_1e18_per_ohm_m_s": {"300 K": [0.076, 0.82, 6.2, 23], "600 K": [0.059, 0.58, 4.3, 19], "900 K": [0.029, 0.29, 2.5, 15]}, "conductivity_over_relaxation_time_by_axis_1e18_per_ohm_m_s": {"a": {"300 K": [0.093, 1.0, 8.3, 31], "600 K": [0.076, 0.75, 5.7, 26], "900 K": [0.039, 0.38, 3.4, 21]}, "c": {"300 K": [0.042, 0.42, 2.1, 4.9], "600 K": [0.026, 0.24, 1.5, 4.4], "900 K": [0.01, 0.099, 0.8, 3.6]}}, "fermi_level_above_the_conduction_band_bottom_eV": {"300 K": [-0.05, 0.02, 0.16, 0.3], "600 K": [-0.17, -0.05, 0.09, 0.25], "900 K": [-0.37, -0.19, 0.0, 0.2]}, "conductivity_mass_in_electron_masses": {"300 K": [0.37, 0.35, 0.45, 1.2], "600 K": [0.47, 0.49, 0.66, 1.5], "900 K": [0.96, 0.98, 1.1, 1.9]}, "seebeck_mass_in_electron_masses": {"300 K": [0.48, 0.44, 0.42, 2.9], "600 K": [0.56, 0.57, 0.78, 2.5], "900 K": [1.1, 1.1, 1.3, 2.3]}, "highest_power_factor_over_relaxation_time_1e10_W_per_m_K2_s": {"300 K": 16, "600 K": 32, "900 K": 40}, "doping_at_that_power_factor_per_cm3": {"300 K": 1e+21, "600 K": 1e+21, "900 K": 1e+21}, "seebeck_coefficient_at_that_power_factor_microvolt_per_K": {"300 K": -84, "600 K": -130, "900 K": -162}, "with_a_coefficient_of_at_least_100_microvolt_per_K": {"highest_power_factor_over_relaxation_time_1e10_W_per_m_K2_s": {"300 K": 3.4}, "doping_at_that_power_factor_per_cm3": {"300 K": 2e+19}, "seebeck_coefficient_at_that_power_factor_microvolt_per_K": {"300 K": -163}}, "gap_of_these_bands_eV": 4.29}, "ground_state": {"method": "r²SCAN", "program": "dft", "energy_above_hull_meV_per_atom": 48, "magnetic_order": "none"}, "notes_on_the_results": {"notes": ["The bands are r²SCAN's, corrected by a fit to HSE06's own levels at 62 k-points. Near the edges the fit misses a point that is left out of it by about 21 meV, on average.", "The bands have a gap of 4.29 eV, against a gap of 3.20 eV in r²SCAN with spin–orbit coupling.", "Within 0.3 eV of their bottom, the conduction bands have minima at Γ (one valley), at Γ (one valley, 0.22 eV higher) and at a point near k = (0.33, 0.33, 0.4) (2 valleys, 0.30 eV higher). Here k is in the reciprocal axes of the conventional cell. Near the conduction band's bottom the fit misses one of HSE06's own levels by 72 meV, so a valley there may be only the fit's, and the electrons' masses and coefficients may be well off. Valleys with a barrier of under 15 meV between them count as one.", "The highest power factor is sought among the dopings of 10¹⁷ to 10²¹ per cm³ that give the coefficient the carriers' own sign, and leave the Fermi level within 0.5 eV of the gap. At 300, 600 and 900 K it is still rising at one of those limits. At 300 K its coefficient is under 100 μV/K in size, so the carriers' own conduction of heat would leave a poor thermoelectric."]}, "run_times": {"this_property": ["r²SCAN+SOC single point with band energies, 8 runs (18 atoms, 48 k-points): from 10 s (bands at 8 k-points) to 31 s (bands at 57 k-points) on 16 vCPUs (Intel Xeon), summing to 2.2 min.", "Gaussian-process model of a hybrid's correction to the bands, 5 runs: 1 to 6 s each on 4 vCPUs (Intel Xeon), summing to 17 s.", "HSE06+SOC single point with band energies, 8 runs (18 atoms, 32 k-points, light settings): from 72 s (bands at 6 k-points) to 3.5 min (bands at 9 k-points) on 32 vCPUs (Intel Xeon), summing to 16 min.", "BoltzTraP2, band interpolation and Boltzmann transport (18 atoms, 19 bands, 151 irreducible k-points): 40 s on 4 vCPUs (Intel Xeon).", "BoltzTraP2, band interpolation and search for valleys (18 atoms, 19 bands, 151 irreducible k-points): 15 s on 4 vCPUs (Intel Xeon).", "Together these used 9.2 vCPU-hours."]}}